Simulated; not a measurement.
{"series": "on β-Si₃N₄(0001) with 6.0 NH₂ and 6.0 NH per nm²: first MoF₆ binds at N–H and loses F as HF; and in this step NH₃ replaces the grafted group's F with NH₂, releasing HF, with or without a helper, whose own adsorption counts in energies from the gas", "what_changes": "the helping molecule", "about": "These values are gathered from the members' own records, and the series may have further members that aren't given here. A pair of members is compared in the methods that have both. The methods disagree on it if two put it in opposite orders, each by more than any stated margin, and it's otherwise too close to tell if one is within that margin. Signs are counted likewise. A percentage is null where the mean size is within the margin. Agreement between methods doesn't show that they're right.", "quantities": [{"quantity": "the barrier from the lowest earlier minimum on the surface to the saddle, in eV"}, {"quantity": "the largest rise on the whole way from the reactants to the products, any desorption included, in eV"}, {"quantity": "the saddle's energy from the gas, in eV"}, {"quantity": "the adsorption energy, in eV", "methods_and_checks": ["Plane-wave PAW DFT on slabs in the DFT code, with no zero-point terms. A learned potential proposed the structures, r²SCAN+rVV10 converged them, and any other method is a single point on those. This sort of step missed our check against measurements. Against 4 measured apparent activation energies, of silanes with silica's OH and of water with Al–CH₃, with zero-point terms added, r²SCAN+rVV10 was off by 0.27 eV on average (31% of their mean size), and too low in 2. On the same structures the error was 0.26 eV (30%) in HSE06-D3(BJ), 0.28 eV (33%) in rev-vdW-DF2, 0.48 eV (56%) in RPBE. Of 5 differences over 0.3 eV between those cases, r²SCAN+rVV10 had the right sign in 3, and was off by 0.45 eV (55%) on average. One reference was measured in supercritical CO₂, and one is our slope through two measured rates. No barrier of a metal precursor, or on a nitride, was checked. As a rough test of energies, one molecule's ligand exchanges in r²SCAN+rVV10 released this share of a whole cycle's measured heat, which includes the film's condensation: 72% for Al₂O₃. RPBE has no dispersion term, so can put a state that dispersion binds, as it does a large adsorbed molecule, far too high. The methods' agreement is therefore also counted without it."], "members": [{"member": "none", "note": "Its own record lists a doubt.", "r²SCAN+rVV10": -0.54, "HSE06-D3(BJ)": -0.49, "rev-vdW-DF2": -0.43, "RPBE": 0.04, "ωB97M-V": -0.56}, {"member": "one NH₃ from the gas, which leaves bound to the hydrogen halide", "note": "Its own record lists a doubt.", "r²SCAN+rVV10": -0.99, "HSE06-D3(BJ)": -0.93, "rev-vdW-DF2": -0.85, "RPBE": -0.12, "ωB97M-V": -1.01}], "agreement": {"margin": 0.03, "all methods but RPBE": {"on_each_member's_sign": {"agree": 2, "disagree": 0}, "on_each_pair's_order": {"agree": 1, "disagree": 0}}, "all methods": {"on_each_member's_sign": {"agree": 1, "disagree": 1}, "on_each_pair's_order": {"agree": 1, "disagree": 0}}, "HSE06-D3(BJ) against r²SCAN+rVV10": {"on_each_member's_sign": {"agree": 2, "disagree": 0}, "on_each_pair's_order": {"agree": 1, "disagree": 0}, "mean_difference": 0.055, "mean_absolute_difference_as_percent_of_the_mean_size": 7.2, "mean_absolute_difference_in_changes_between_members_as_percent_of_their_mean_size": 2.2}, "rev-vdW-DF2 against r²SCAN+rVV10": {"on_each_member's_sign": {"agree": 2, "disagree": 0}, "on_each_pair's_order": {"agree": 1, "disagree": 0}, "mean_difference": 0.125, "mean_absolute_difference_as_percent_of_the_mean_size": 16.3, "mean_absolute_difference_in_changes_between_members_as_percent_of_their_mean_size": 6.7}, "ωB97M-V against r²SCAN+rVV10": {"on_each_member's_sign": {"agree": 2, "disagree": 0}, "on_each_pair's_order": {"agree": 1, "disagree": 0}, "mean_difference": -0.02, "mean_absolute_difference_as_percent_of_the_mean_size": 2.6, "mean_absolute_difference_in_changes_between_members_as_percent_of_their_mean_size": 0.0}, "RPBE against r²SCAN+rVV10": {"on_each_member's_sign": {"agree": 1, "disagree": 1}, "on_each_pair's_order": {"agree": 1, "disagree": 0}, "mean_difference": 0.725, "mean_absolute_difference_as_percent_of_the_mean_size": 94.8, "mean_absolute_difference_in_changes_between_members_as_percent_of_their_mean_size": 64.4}}}, {"quantity": "the reaction energy, in eV", "methods_and_checks": ["Plane-wave PAW DFT on slabs in the DFT code, with no zero-point terms. A learned potential proposed the structures, r²SCAN+rVV10 converged them, and any other method is a single point on those. This sort of step missed our check against measurements. Against 4 measured apparent activation energies, of silanes with silica's OH and of water with Al–CH₃, with zero-point terms added, r²SCAN+rVV10 was off by 0.27 eV on average (31% of their mean size), and too low in 2. On the same structures the error was 0.26 eV (30%) in HSE06-D3(BJ), 0.28 eV (33%) in rev-vdW-DF2, 0.48 eV (56%) in RPBE. Of 5 differences over 0.3 eV between those cases, r²SCAN+rVV10 had the right sign in 3, and was off by 0.45 eV (55%) on average. One reference was measured in supercritical CO₂, and one is our slope through two measured rates. No barrier of a metal precursor, or on a nitride, was checked. As a rough test of energies, one molecule's ligand exchanges in r²SCAN+rVV10 released this share of a whole cycle's measured heat, which includes the film's condensation: 72% for Al₂O₃. RPBE has no dispersion term, so can put a state that dispersion binds, as it does a large adsorbed molecule, far too high. The methods' agreement is therefore also counted without it."], "members": [{"member": "none", "note": "Its own record lists a doubt. In RPBE another of its products lies lower.", "r²SCAN+rVV10": 0.54, "HSE06-D3(BJ)": 0.46, "rev-vdW-DF2": 0.55, "RPBE": 0.88, "ωB97M-V": 0.41}, {"member": "one NH₃ from the gas, which leaves bound to the hydrogen halide", "note": "Its own record lists a doubt. In RPBE another of its products lies lower.", "r²SCAN+rVV10": -0.09, "HSE06-D3(BJ)": -0.15, "rev-vdW-DF2": -0.06, "RPBE": 0.36, "ωB97M-V": -0.14}], "agreement": {"margin": 0.03, "all methods but RPBE": {"on_each_member's_sign": {"agree": 2, "disagree": 0}, "on_each_pair's_order": {"agree": 1, "disagree": 0}}, "all methods": {"on_each_member's_sign": {"agree": 1, "disagree": 1}, "on_each_pair's_order": {"agree": 1, "disagree": 0}}, "HSE06-D3(BJ) against r²SCAN+rVV10": {"on_each_member's_sign": {"agree": 2, "disagree": 0}, "on_each_pair's_order": {"agree": 1, "disagree": 0}, "mean_difference": -0.07, "mean_absolute_difference_as_percent_of_the_mean_size": 22.2, "mean_absolute_difference_in_changes_between_members_as_percent_of_their_mean_size": 3.2}, "rev-vdW-DF2 against r²SCAN+rVV10": {"on_each_member's_sign": {"agree": 2, "disagree": 0}, "on_each_pair's_order": {"agree": 1, "disagree": 0}, "mean_difference": 0.02, "mean_absolute_difference_as_percent_of_the_mean_size": 6.3, "mean_absolute_difference_in_changes_between_members_as_percent_of_their_mean_size": 3.2}, "ωB97M-V against r²SCAN+rVV10": {"on_each_member's_sign": {"agree": 2, "disagree": 0}, "on_each_pair's_order": {"agree": 1, "disagree": 0}, "mean_difference": -0.09, "mean_absolute_difference_as_percent_of_the_mean_size": 28.6, "mean_absolute_difference_in_changes_between_members_as_percent_of_their_mean_size": 12.7}, "RPBE against r²SCAN+rVV10": {"on_each_member's_sign": {"agree": 1, "disagree": 1}, "on_each_pair's_order": {"agree": 1, "disagree": 0}, "mean_difference": 0.395, "mean_absolute_difference_as_percent_of_the_mean_size": 125.4, "mean_absolute_difference_in_changes_between_members_as_percent_of_their_mean_size": 17.5}}}]}